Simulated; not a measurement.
{"formula": "BaV2TeO8", "space_group": "P2_1/c", "property": "point defect", "of": {"defect": "La on Ba's site"}, "method": {"name": "r²SCAN supercell at one k-point, searched from several starting structures in PBEsol, relaxed in VASP, given its energies by single points in our DFT code, corrected for its size, and set against HSE06's band edges", "program": "VASP 6.6.1 for the supercells' structures, with our DFT code for their energies, our DFT code for the band edges and the permittivity, and pydefect 0.10.1 for the correction", "known_error": "Twenty donors' levels were 0.15 eV from measured ones on average, but the seven deeper than 0.1 eV were 0.4 off and the worst 1.4; formation energies were 0.5 eV off for Schottky and Frenkel pairs, nearly all in halides, and a like calculation of neutral oxygen vacancies was 0.8 eV off. All those tests but the oxygen vacancies' had VASP's energies for the supercells, and not our DFT code's. The cells weren't relaxed again in our DFT code, which would usually change the energies only slightly. A capture's relaxation and emission peak are more sensitive to that."}, "notes": ["Charges from +1 to −1 were calculated, in a supercell of 96 atoms whose images lie 11.2 Å apart. There, at one mean-value k-point, away from Γ, VASP relaxed ten defect structures with PBEsol, and then, with r²SCAN, the best at each charge that the defect held. A relaxation stops, often at its first step in the second functional, once it is predicted to gain under 4 meV more in the first or 8 meV in the second, and that gain is counted. One that runs out of steps may have up to 50 meV left. The size correction (after Kumagai and Oba) uses a static permittivity of 8 to 21 by axis.", "Only the nearest neighbours are listed, so longer bonds may be left out. In such a compound of V, HSE06's gap may be too wide as well as too narrow, and the levels' depths err with it. The edges' error also passes into the formation energies of charged states, and of those with a shallow or localised carrier.", "The remaining notes are on the crystal's structure and ground state.", "In our tests on thirteen oxides of pentavalent V, the gap in r²SCAN was from 13% narrower than the measured one to 30% wider, and more often wider."], "caution": "Some of these results are doubtful; see the notes after them.", "structure": {"cell": {"a": 9.675, "b": 5.625, "c": 14.302, "beta": 111.8}, "sites": [["Ba", "4e", 0.2533, 0.1867, 0.161], ["V", "4e", 0.0185, 0.1508, 0.3649], ["V", "4e", 0.494, 0.1595, 0.4124], ["Te", "4e", 0.2161, 0.6666, 0.4079], ["O", "4e", 0.0674, 0.1277, 0.2662], ["O", "4e", 0.0749, 0.6202, 0.937], ["O", "4e", 0.1043, 0.0994, 0.941], ["O", "4e", 0.1638, 0.6712, 0.1733], ["O", "4e", 0.3457, 0.6126, 0.5439], ["O", "4e", 0.3626, 0.1372, 0.8595], ["O", "4e", 0.3737, 0.543, 0.9543], ["O", "4e", 0.487, -0.0103, 0.6807]], "relaxed_in": "r²SCAN", "starting_structure": "a measured one from the Crystallography Open Database"}, "values": {"host_band_gap_eV": 3.88, "stable_charges": [1, 0], "further_charges_may_be_stable": true, "transition_levels": [{"charges": "+1/0", "above_valence_band_eV": 2.63, "below_conduction_band_eV": 1.25}], "formation_energy_with_fermi_level_at_valence_band_top_eV": {"+1": -1.05, "0": 1.59}, "formation_energy_with_fermi_level_in_mid_gap_eV": 0.89, "growth_for_these_energies": {"favours_the_defect": "most", "chemical_potentials_from_elements_at_0_K_eV": {"La": -8.37, "Ba": -6.15}, "in_equilibrium_with": ["solid BaV₂O₆ from the Materials Project", "solid BaV₃O₈ from the Materials Project", "solid LaVO₄ from the Materials Project"]}, "unpaired_electrons": {"+1": 0, "0": 1}, "capture_of_a_carrier": {"charge_before": 0, "captures": "hole", "zero_phonon_line_eV": 2.63, "relaxation_energy_eV": 0.99, "mean_phonon_energy_meV": 69, "huang_rhys_factor": null, "classical_barrier_to_nonradiative_capture_eV": 0.69, "emission_peak_if_radiative_eV": 1.65, "emission_width_at_300_K_eV": 0.66}}, "ground_state": {"method": "r²SCAN", "program": "our DFT code", "energy_above_hull_meV_per_atom": 3, "magnetic_order": "none"}, "notes_on_the_results": {"notes": ["Aligned by the mean electrostatic potential, HSE06's valence-band top lies 0.50 eV below r²SCAN's, and its conduction-band bottom 0.56 eV above r²SCAN's, whose gap is 2.82 eV with the supercell's settings. These values leave out spin–orbit coupling, which hardly changes the ground state's gap. Unless it is said below, a deep level stays put while those edges move, so its depth changes by that edge's shift.", "The formation energies and levels are from single points in our DFT code with r²SCAN, at the same k-point, on the structures that VASP relaxed: the perfect cell's and the defect's at charges of +1 and 0. The elements' energies are our DFT code's too, as the chemical potentials are. The structures, the spins, the orbitals that decide which states count and the relaxation that follows a capture are VASP's. So are r²SCAN's own gap and band edges above, and the energy by which the perfect crystal traps a carrier, which therefore compares only roughly with the energies here.", "At a charge of +1, it has 8 O at 2.45 to 2.87 Å, where Ba had 9 O at 2.75 to 3.15 Å (of which 1 O is now 3.61 Å away). At a charge of 0, with one unpaired electron and 84% of the atoms' spin on one V, it has 8 O at 2.35 to 2.89 Å, where Ba had 9 O at 2.75 to 3.15 Å (of which 1 O is now 3.75 Å away).", "These energies put the crystal 3 meV per atom above its competing phases of other formulas, which is within the functional's error, so it is taken as level with them, which narrows the chemical potentials' range or fixes them.", "At a charge of 0 the defect can capture a hole from the valence-band top, which frees 2.63 eV. The atoms then move, by 5.3 amu^½ Å in mass-weighted distance, and give 0.99 eV to phonons, so the emission peaks at 1.65 eV. Of that relaxation, 0.26 eV is the correction for the cell's size, mostly for the ions' polarisation beyond it. The motion and its forces are only those within the cell. By the forces that set off that motion, the phonons' mean energy is 69 meV, and so the Huang–Rhys factor is 14. That makes the band 0.61 eV wide at half its height in the cold, and 0.66 eV at 300 K. The two states' parabolas cross 0.69 eV up, which is the classical barrier to capture without light. Any error in HSE06's gap passes into these energies. Stiff modes rule the phonons' mean energy, and far softer ones the atoms' motion, so that Huang–Rhys factor can't be trusted. The hole is taken from its band's edge, though by this method it first traps itself in this crystal, by 0.61 eV, which would lower the zero-phonon line by as much. In our tests in GaN, this method's emission peaks were 0.15 to 0.9 eV too low.", "Where La has a partly filled d or f shell, its levels are less sure, since r²SCAN misplaces such a shell. At a charge of −1 the extra electrons spread widely from each of the search's usual starting structures that settled in PBEsol, whose conduction band lies too low. A DX centre isn't ruled out.", "O₂ is taken as no richer than at 1000 K and 1 bar, and all else is at 0 K. With the Fermi level less than 1.05 eV above the valence-band top its energy is below zero, so it would form until it had pushed the Fermi level back."]}, "run_times": {"this_property": ["Our DFT code, r²SCAN single point (48 atoms, 12 k-points): 24 s on 4 vCPUs (AMD EPYC).", "Our DFT code, HSE06 single point with band energies (48 atoms, 12 k-points, bands at 1 k-point): 4.2 min on 32 vCPUs (AMD EPYC).", "Our DFT code, r²SCAN single point with band energies (48 atoms, 30 k-points, bands at 4 k-points): 15 s on 16 vCPUs (AMD EPYC).", "Our DFT code, r²SCAN DFPT Γ-point phonons, permittivity and Born charges with their ground state (48 atoms, 24 k-points, further k-points of its own for the field's response): 4.9 min on 16 vCPUs (AMD EPYC).", "pydefect, finite-size charge corrections, 11 runs: 2 to 3 s each on 4 vCPUs, summing to 26 s.", "Our DFT code, r²SCAN single point, 3 runs (96 atoms, 1 k-point): from 83 s (spin-polarised) to 2.2 min (charged cell) on 4 vCPUs (Intel Xeon), summing to 5.3 min.", "Its runs, timed or not, include those on the perfect crystal, and any on an element, but not those behind its hull of competing phases."]}}